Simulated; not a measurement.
{"formula": "Li2UGeSe4", "space_group": "P2/m", "property": "effective masses", "method": {"name": "r²SCAN without spin–orbit coupling or phonons, as the bare bands' conductivity masses, averaged over each edge's carriers at 300 K", "program": "The DFT code and BoltzTraP2 26.3.1"}, "notes": ["A carrier's mass is the harmonic mean over directions.", "The distance to the next band is the least at one k-point, among the states within 0.1 eV of the edge.", "The moments are held in their order, which a real crystal may have lost at 300 K. Another order, even of nearly the same energy, can halve or double a heavy mass.", "Values are capped at 50 mₑ. A heavier mass is only rough, and the interpolation's noise can make it far too light.", "In reality an actinide's 5f bands are much changed by spin–orbit coupling and by correlation, which are left out, so the figures for any edge that is made of them are only a rough guide.", "The remaining notes are on the crystal's structure and ground state.", "A partly filled 5f shell has several states in r²SCAN, and a calculation can end in one that is up to 0.1 eV per atom above the lowest, with another gap and another ranking of the magnetic orders.", "The ground state's moments on uranium are the spins alone, without the orbital moments that spin–orbit coupling brings. The real moments on uranium, and their order, may be quite different, or they may vanish.", "r²SCAN puts the filled 5f levels of uranium too high and the empty ones too low, so the real gap may be much wider than r²SCAN's.", "r²SCAN can choose the wrong magnetic order, or give one to a crystal that really has none."], "caution": "Some of these results are doubtful; see the notes after them.", "values": {"electron_mass_mₑ": 5.6, "electron_masses_by_direction_mₑ": {"along b": 3.2, "at 2° from a": 4.7, "at 2° from the normal to the ab plane": "over 50"}, "electron_density_of_states_mass_mₑ": 4.3, "effective_density_of_conduction_states_at_300_K_per_cm3": 2.2e+20, "distance_to_the_next_conduction_band_of_its_spin_eV": 0.15, "hole_mass_mₑ": 1.6, "hole_masses_by_direction_mₑ": {"along b": 0.54, "along a": 46, "normal to the ab plane": "over 50"}, "hole_density_of_states_mass_mₑ": 4.4, "effective_density_of_valence_states_at_300_K_per_cm3": 2.3e+20, "distance_to_the_next_valence_band_of_its_spin_eV": 0.32}, "structure": {"cell": {"a": 6.768, "b": 4.087, "c": 7.05, "beta": 109.75}, "sites": [["Li", "1a", 0, 0, 0], ["Li", "1f", 0, 0.5, 0.5], ["U", "1e", 0.5, 0.5, 0], ["Ge", "1g", 0.5, 0, 0.5], ["Se", "2m", 0.2483, 0, 0.7469], ["Se", "2n", 0.2555, 0.5, 0.2478]], "relaxed_in": "r²SCAN", "starting_structure": "a calculated one from the Alexandria database"}, "ground_state": {"method": "r²SCAN", "program": "dft", "energy_above_hull_meV_per_atom": 41, "magnetic_order": "antiferromagnetic"}, "notes_on_the_results": {"notes": ["Electrons: 3.24 mₑ along b, 4.72 at 2° from a and 56 at 2° from the normal to the ab plane, with a harmonic mean of 5.58. Their density-of-states mass, with all bands and valleys, is 4.26 mₑ. At the edge's own wavevector, the next band of its spin lies 0.22 eV higher. Among the states within 0.1 eV of the edge, that vertical distance falls to about 0.15 eV.", "Holes: 0.54 mₑ along b, 46.0 along a and 3600 normal to the ab plane, with a harmonic mean of 1.61. Their density-of-states mass, with all bands and valleys, is 4.38 mₑ. At the edge's own wavevector, the next band of its spin lies 0.53 eV lower. Among the states within 0.1 eV of the edge, that vertical distance falls to about 0.32 eV.", "The gap of these bands, 0.54 eV, is well under HSE06's, 1.58, so their edges may be other states than the real ones, or have other shapes.", "The magnetic cell is twice as large as the crystal's primitive cell. That folds the bands, so the next band can be the same one, brought from another wavevector."], "on_the_method": {"known_error": "We have no test on magnets or on bands as narrow as its electrons', whose masses depend strongly on the functional, and whose real carriers often hop as small polarons."}}, "run_times": {"this_property": ["r²SCAN single point with band energies, 5 runs (16 atoms, 120 k-points, spin-polarised): from 40 s (bands at 46 k-points) to 3.4 min (bands at 320 k-points) on 16 vCPUs (Intel Xeon), summing to 8.7 min.", "BoltzTraP2, band interpolation and Boltzmann transport (16 atoms, 10 bands, 480 irreducible k-points): 5 s on 4 vCPUs (AMD EPYC).", "Together these used 2.3 vCPU-hours."]}}